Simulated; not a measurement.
{"formula": "Ta2MoSe2S4", "space_group": "P3m1", "property": "magnetic ground state among collinear orders", "method": {"name": "r²SCAN+rVV10", "program": "dft", "known_error": "On metals with no moment on V to Ni or in an f shell in our tests, it told rightly whether a magnet has a net moment or is an antiferromagnet in 4 of 7, gave moments to 7 of 18 that have no magnetic order, and made weak magnets' moments several times too large. Its competing phases and elements may have used any of our builds. Put on one zero, their energies agreed within 0.13 meV per atom in nine of ten, but about one magnetic run in fifty ended in another state."}, "notes": ["The moments are spins alone, and a site's is that within a sphere whose radius is about 0.4 of its atom's shortest bond.", "A label such as Ta1 counts that element's sites, in the structure's order.", "The values with spin–orbit coupling rest on a further run, with no atom moved and the spins started along c. All the others leave it out.", "The magnetic orders were compared without spin–orbit coupling, which is strong on Ta, and can change which is lowest."], "caution": "Some of these results are doubtful; see the notes after them.", "structure": {"cell": {"a": 3.319, "c": 19.379}, "sites": [["Ta", "1a", 0, 0, 0], ["Ta", "1b", "1/3", "2/3", 0.3181], ["Mo", "1a", 0, 0, 0.6454], ["Se", "1b", "1/3", "2/3", 0.5601], ["Se", "1b", "1/3", "2/3", 0.7306], ["S", "1a", 0, 0, 0.2377], ["S", "1a", 0, 0, 0.3985], ["S", "1b", "1/3", "2/3", 0.0804], ["S", "1b", "1/3", "2/3", 0.9196]], "relaxed_in": "r²SCAN+rVV10", "starting_structure": "a calculated one from the Alexandria database"}, "values": {"magnetic_order": "ferromagnetic", "kind_of_order_is_decided_in_this_method": false, "net_moment_μB_per_formula_unit": 1.32, "magnetisation_T": 0.083, "site_moments_μB": {"Ta1": 0.3, "Ta2": 0.29}, "spin_polarisation_at_fermi_level_percent": -47, "with_spin_orbit": {"sizes_of_spin_moments_μB": {"Ta": 0.27}, "net_spin_moment_μB_per_formula_unit": 1.23}, "without_it_on_the_same_k_points": {"sizes_of_spin_moments_μB": {"Ta": 0.32}, "net_spin_moment_μB_per_formula_unit": 1.41}, "list_of_orders": [{"order": "spins opposed in none of the Ta1–Ta2 pairs at 6.46 Å and all at 13.35 Å", "energy_meV_per_magnetic_atom": 0.0}, {"order": "parallel spins", "energy_meV_per_magnetic_atom": 0}, {"order": "spins opposed in all of the Ta1–Ta2 pairs at 6.46 Å and all at 13.35 Å", "energy_meV_per_magnetic_atom": 2.2}, {"order": "spins opposed in all of the Ta1–Ta2 pairs at 6.46 Å and none at 13.35 Å", "energy_meV_per_magnetic_atom": 2.7}]}, "ground_state": {"method": "r²SCAN+rVV10", "program": "dft", "energy_above_hull_meV_per_atom": 8}, "notes_on_the_results": {"notes": ["By their coarse meshes of k-points, the list's energies can be several meV off.", "The polarisation is averaged over about 0.1 eV, and is negative since it favours the minority spin.", "The magnetic order is undecided, since the lowest states are too close to rank with confidence. One of them has opposed spins and no net moment, and the values are for another. DFT often gives a metal weak moments that the real one lacks, so this one's may not be real.", "This is the lowest state found from 18 collinear starts. The list's distances and energies, per Ta, are from rougher runs with fewer k-points, on the structure relaxed from parallel spins. With the two compared states relaxed and with the full k-points, the best other state lies within 0.1 meV per Ta of it. The list leaves out the state without moments, which lies at +17.5."]}}